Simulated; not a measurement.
{"formula": "ScNb3Fe8", "space_group": "R3m", "property": "magnetic ground state among collinear orders", "method": {"name": "r²SCAN", "program": "dft", "known_error": "On metals of V to Ni other than oxides and halides in our tests, it told rightly whether a magnet has a net moment or is an antiferromagnet in 82 of 96, made strong magnets' net moments 14% too large on average, and gave moments to 13 of 22 that have no magnetic order. Its competing phases and elements may have used any of our builds. Put on one zero, their energies agreed within 0.13 meV per atom in nine of ten, but about one magnetic run in fifty ended in another state."}, "notes": ["The moments are spins alone, and a site's is that within a sphere whose radius is about 0.4 of its atom's shortest bond.", "A label such as Nb1 counts that element's sites, in the structure's order.", "The polarisation is averaged over about 0.1 eV.", "Moments that are too large can reverse the polarisation's sign, as they do in iron.", "r²SCAN puts the magnetic metals Cr, Fe and Co too low in energy beside many of their compounds, so one that has been made can seem unstable, most of all where that element is among its competing phases.", "In our tests r²SCAN made most magnetic metals' net moments too large, a few by over half. A weak moment can be several times too large, and even a large one may not be real."], "caution": "Some of these results are doubtful; see the notes after them.", "values": {"magnetic_order": "ferrimagnetic", "kind_of_order_is_decided_in_this_method": true, "net_moment_μB_per_formula_unit": 16.15, "magnetisation_T": 1.13, "site_moments_μB": {"Sc": -0.49, "Nb1": -0.34, "Nb2": -0.12, "Nb3": -0.87, "Fe1": 2.39, "Fe2": 2.56, "Fe3": 2.49, "Fe4": 2.49}, "spin_polarisation_at_fermi_level_percent": 28, "list_of_orders": [{"order": "parallel spins on Fe1, Fe2, Fe3 and Fe4 with Nb3 opposed", "energy_meV_per_magnetic_atom": 0}, {"order": "spins opposed in all of the Fe2–Fe4 pairs at 2.45 Å, none of the Fe2–Fe3 pairs at 2.45 Å, none of the Fe1–Fe3 pairs at 2.46 Å and none of the Fe1–Fe4 pairs at 2.46 Å", "energy_meV_per_magnetic_atom": 12.9}, {"order": "spins opposed in none of the Fe2–Fe4 pairs at 2.45 Å, all of the Fe2–Fe3 pairs at 2.45 Å, none of the Fe1–Fe3 pairs at 2.46 Å and none of the Fe1–Fe4 pairs at 2.46 Å", "energy_meV_per_magnetic_atom": 18.1}]}, "structure": {"cell": {"a": 4.896, "c": 24.045}, "sites": [["Sc", "3a", 0, 0, 0], ["Nb", "3a", 0, 0, 0.126], ["Nb", "3a", 0, 0, 0.4989], ["Nb", "3a", 0, 0, 0.6233], ["Fe", "3a", 0, 0, 0.3122], ["Fe", "3a", 0, 0, 0.8123], ["Fe", "9b", 0.1664, 0.8336, 0.3957], ["Fe", "9b", 0.1667, 0.8333, 0.8953]], "relaxed_in": "r²SCAN", "starting_structure": "a calculated one from the Alexandria database"}, "ground_state": {"method": "r²SCAN", "program": "dft", "energy_above_hull_meV_per_atom": 8}, "notes_on_the_results": {"notes": ["By their coarse meshes of k-points, the list's energies can be several meV off.", "This is the lowest state found from 27 collinear starts. The list's distances and energies, per Fe, are from rougher runs with fewer k-points, on the structure relaxed from parallel spins. With the two compared states relaxed and with the full k-points, the best other state whose large spins aren't parallel lies 10.8 meV per Fe higher. The best other state turns over less often than the simplest orders do, as with two layers up and two down, or unevenly, as with one spin in four. Against parallel spins, the lowest of the simplest lies at +57 meV per Fe with the full k-points. The list leaves out further states, from +48 up."]}}